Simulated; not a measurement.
{"formula": "ZrPd6Zn", "space_group": "P4/mmm", "property": "orbital make-up of the electronic states", "method": {"name": "r²SCAN, with Löwdin's projections of the states", "program": "our DFT code", "known_error": "In our tests on 61 crystals, our DFT code and VASP agreed within 0.05 eV on a centre and 1 point on a share nine times in ten, but another choice of orbitals often changes a share by 10 to 60% of itself, and typically moves a centre by 0.1 eV, or by 0.3 for an early metal's d and 0.7 for a metal's p."}, "notes": ["Our DFT code projects the states on free atoms' orbitals, made orthogonal by Löwdin's method, and our own script averages over energy, so counts and shares are approximate.", "A shell's centre is the mean energy of the middle 80% of its filled states, over all its element's atoms, and its marks are the means around their 10% and 90% points. Its count includes its share of the bonds, so a formally empty shell has one too.", "In our tests against measurement (in arXiv:1505.05245 and arXiv:2007.11150), r²SCAN put the d states of Zn and Cd 1.6 to 3.2 eV too high.", "Energies are from the Fermi level, and states are counted down to −12 eV, or −17 for Zr 4d and Zn 3d. A shell may have gaps between its marks, so its centre is a mean and needn't be a level. Weight in a distant band can pull a mark far out, and the centre too.", "Densities of states are of both spins, and are converged to about 5%, except beside narrow peaks and in dips. Those at the Fermi level are averaged over about 0.1 eV, so beside a steep edge they take in its tail.", "The rest of the states lies in shells that aren't named, such as most elements' outer s, or in no orbital, as between the atoms. Most metals' empty p shells aren't projected on, so their neighbours' counts and shares take in part of that weight."], "structure": {"cell": {"a": 3.963, "c": 7.79}, "sites": [["Zr", "1a", 0, 0, 0], ["Pd", "1c", 0.5, 0.5, 0], ["Pd", "1d", 0.5, 0.5, 0.5], ["Pd", "4i", 0, 0.5, 0.2556], ["Zn", "1b", 0, 0, 0.5]], "relaxed_in": "r²SCAN", "starting_structure": "a guess, made by putting other elements into a known structure and scaling its cell"}, "values": {"filled_shells": {"Zr 4d": {"electrons_per_atom": 2.8, "centre_eV": -2.91, "lower_mark_eV": -4.8, "upper_mark_eV": -0.5}, "Pd 4d": {"electrons_per_atom": 9.3, "centre_eV": -2.71, "lower_mark_eV": -4.6, "upper_mark_eV": -0.8}, "Zn 3d": {"electrons_per_atom": 10.0, "centre_eV": -6.81, "lower_mark_eV": -6.9, "upper_mark_eV": -6.2}}, "states_at_the_fermi_level_per_eV_per_atom": 0.68, "mean_states_per_eV_per_atom_in_ranges_from_the_fermi_level": {"−1.5 to 0 eV": 1.18, "−0.3 to 0 eV": 1.04, "0 to 0.3 eV": 0.37, "0 to 1.5 eV": 0.18}, "shares_at_the_fermi_level_percent": {"Pd 4d": 73, "Zr 4d": 9, "the rest": 17}, "states_at_the_fermi_level_per_eV_per_atom_of_its_element": {"Zr 4d": 0.49, "Pd 4d": 0.66, "Zn 3d": 0.013}}, "ground_state": {"method": "r²SCAN", "program": "our DFT code", "energy_above_hull_meV_per_atom": 9, "magnetic_order": "none"}, "notes_on_the_results": {"notes": ["Within 1.5 eV of the Fermi level the density of states, per eV and atom and averaged over about 0.1 eV, is highest (1.73) at the lower end of that range. Within 1.5 eV of the Fermi level it is lowest (0.087) at +0.85 eV."]}, "run_times": {"this_property": ["Our DFT code, r²SCAN single point with density of states (8 atoms, 405 k-points, 2,601-point k-mesh for the density of states): 14 s on 16 vCPUs (AMD EPYC)."]}}